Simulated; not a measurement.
{"formula": "KAu(SO4)2", "space_group": "P-1", "property": "spin–orbit splittings at the band edges", "method": {"name": "r²SCAN with spin–orbit coupling", "program": "dft", "known_error": "In our tests on 11 semiconductors with no atom heavier than tellurium, r²SCAN's split-off energies were typically 5% under the measured ones (in Carrier and Wei, arXiv:cond-mat/0403409), while its gaps are usually too narrow, and its spin splittings have had only one test against measurement (Sakano et al., arXiv:1205.3005)."}, "notes": ["The bands, and so the gap, were made self-consistent with spin–orbit coupling, with no atom moved.", "The crystal has an inversion, which with time reversal keeps every level twofold, so no band's spins are split.", "Coordinates of k are in the reciprocal axes of the conventional cell.", "The remaining notes are on the crystal's structure and ground state.", "In our tests on compounds of Rh, Ir, Pd, Pt or Au with oxygen or a halogen, the gap in r²SCAN was typically 30 to 50% narrower than HSE06's, which may itself be too wide."], "structure": {"cell": {"a": 4.231, "b": 4.965, "c": 8.906, "alpha": 71.91, "beta": 83.64, "gamma": 72.08}, "sites": [["K", "1a", 0, 0, 0], ["Au", "1b", 0, 0, 0.5], ["S", "2i", 0.4373, 0.3551, 0.2609], ["O", "2i", 0.2108, 0.3268, 0.4084], ["O", "2i", 0.247, 0.9098, 0.697], ["O", "2i", 0.3011, 0.3192, 0.1293], ["O", "2i", 0.5046, 0.6331, 0.2357]], "relaxed_in": "r²SCAN", "starting_structure": "a calculated one from the Alexandria database"}, "values": {"r²SCAN_gap_without_the_coupling_eV": 2.2, "r²SCAN_gap_with_the_coupling_eV": 2.25, "valence_top_at": "zone-boundary point k = (0.5, 0.5, 0.5)", "conduction_bottom_at": "near k = (0.17, 0.17, −0.17)", "valence_spin_splitting_meV": 0, "valence_spin_splitting_coefficient_α_eV_Å": 0, "conduction_spin_splitting_meV": 0, "conduction_spin_splitting_coefficient_α_eV_Å": 0}, "ground_state": {"method": "r²SCAN", "program": "dft", "energy_above_hull_meV_per_atom": 0, "magnetic_order": "none"}, "notes_on_the_results": {"notes": ["Without the coupling, neither edge is a threefold level that lies clear of the other bands, so no split-off energy is given."]}, "run_times": {"this_property": ["r²SCAN+SOC single point with band energies (12 atoms, 72 k-points, with a search for the band edges over many further k-points): 22 s on 16 vCPUs (Intel Xeon)."]}}